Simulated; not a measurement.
{"material": "amorphous SiO₂/largely crystalline HfO₂ with an oxide layer of 75% Ga and 25% Be", "family": "dipole layers between amorphous silica and largely crystalline hafnia", "design": {"dopant": "Be", "codopant": "Ga", "share": 75}, "added_cations_1e14_per_cm2": {"Be": 1.81, "Ga": 5.44}, "method": "Learned potentials made this structure. NEP89 quenched the two films, and PET-MAD relaxed them, and then, with every mass set to 25 u, melted the middle of the stack at 5000 K, held it at 3200 K for 4.5 ps, cooled it to 1400 K in 9 ps and then to 100 K, and relaxed it. r²SCAN at 500 eV (PAW, Γ point, dipole correction) then relaxed it for up to 12 steps, towards 0.12 eV/Å. Atoms tagged 0 stayed where the potentials put them, and those tagged 2 moved as one body. The undoped stacks' and crystalline oxides' values were calculated beforehand in the DFT code, with the same PAW files. A threshold shift is the vacuum step of a blank, which is the same stack with a layer of HfO₂, less this stack's.", "check_against_measurements": "This method missed its check: for six elements, differences between mean shifts were 0.32 V off, where 0.25 was allowed and predicting no change gives 0.44. That supports a large change's direction, and not its size. The other quantities are unchecked. No measured shift was compared for Be. No measured shift was compared for Ga.", "limits": "There is no silicon channel, gate metal or fixed charge, and the layer was put at the interface by hand. The potentials have no explicit long-range electrostatics. PET-MAD's energies favour large dipoles more than r²SCAN's do, so it probably exaggerates differences between layers. The slab's free faces can set its gap. The melt's height is fixed by an assumed volume for each oxide, which the added thickness mostly repeats.", "note": "This is one small glass. Its step scatters from glass to glass by 0.6 to 1.2 V, depending on the layer, so only the mean of many is a prediction. A state's shares are as the DFT code divides it among the atoms, and another division would give other shares.", "zero_of_the_shifts": "The blank only adds HfO₂ to HfO₂, which should shift nothing, yet its vacuum step lies 0.26 ± 0.05 V from that of the stack with no layer, for an unknown cause. So the zero of these shifts is unsure by about that much, and those from the blank were mostly more negative than the measured ones.", "threshold_shift_of_all_cells_V": {"mean": 0.163, "standard_error": 0.08, "cells": 128, "mean_from_the_stack_with_no_layer": 0.428}, "r2SCAN": {"vacuum_step_hafnia_less_silica_eV": -2.442, "slab_gap_eV": 3.6, "highest_filled_state_shares": {"Si": 0.03, "O": 0.95, "Hf": 0.0, "Be": 0.01, "Ga": 0.0}, "lowest_empty_state_shares": {"Si": 0.0, "O": 0.39, "Hf": 0.6, "Be": 0.0, "Ga": 0.0}, "threshold_shift_V": 1.48, "largest_force_left_eV_per_angstrom": 0.075, "dopants": {"Be": {"effective_coordination_number": 3.49, "oxygen_bond_angstrom": 1.646, "share_of_its_oxygens_on_Si": 0.38, "share_of_its_oxygens_on_Hf": 0.5}, "Ga": {"effective_coordination_number": 4.16, "oxygen_bond_angstrom": 1.87, "share_of_its_oxygens_on_Si": 0.22, "share_of_its_oxygens_on_Hf": 0.78}}, "Si_O_Si_bridges": 43, "oxygens_on_one_Si": 10, "O_O_bonds": 0}, "structure_from_the_learned_potentials": {"cell_angstrom": [10.5, 10.5, 28.0], "elements": "Si O Si O O Si Si O Si O O O O Si O Si O O O O Si O Si O O Si Si Si O O O O Si O O Si O O O Si O O O Si O Si O O O O O O O Si Si O O O O O O O Si Si Si O Si O O Si O O Hf Hf Hf Hf Hf O O O Hf Hf O Hf Hf O O O O O O Hf O O O O O O Hf Hf O Hf O O O O O O Hf O O O Hf O Hf O Hf Hf O O O O O Hf O Hf O O O O O Hf Hf O Hf Hf O O O O O O O O Be O O O O O O Ga O Ga Be O Ga Ga Ga O Ga O O", "tags": "1111001010010000000001011110000101010010101000101011001100011111111100112221222221112211211212121111121211121212221211212212121212211221211121221111111111111111111", "positions_angstrom": [[7.057, 4.763, 8.9], [4.887, 2.718, 11.712], [1.029, 1.366, 11.081], [7.8, 6.742, 14.016], [0.617, 8.298, 5.545], [5.634, 7.336, 8.226], [5.299, 4.225, 11.262], [6.863, 6.361, 8.675], [7.834, 7.972, 12.886], [8.092, 10.269, 7.621], [0.619, 5.64, 5.681], [4.813, 7.791, 9.508], [3.835, 1.949, 5.055], [0.667, 4.243, 6.511], [4.625, 6.351, 7.4], [8.202, 0.136, 6.027], [4.425, 3.103, 7.296], [7.179, 9.641, 5.215], [0.771, 4.534, 8.109], [8.822, 2.155, 8.256], [4.677, 1.736, 8.135], [5.722, 4.199, 9.652], [8.435, 2.931, 6.889], [2.41, 8.707, 9.516], [6.676, 4.625, 12.074], [1.207, 7.472, 13.478], [3.954, 1.574, 11.064], [1.352, 7.004, 6.141], [7.817, 1.752, 5.904], [5.42, 7.312, 5.053], [9.778, 3.491, 6.189], [10.265, 8.833, 9.849], [3.579, 0.453, 5.698], [8.188, 2.547, 11.913], [2.006, 3.444, 6.078], [3.331, 7.532, 10.12], [9.753, 10.49, 5.547], [1.272, 7.04, 7.774], [3.683, 7.794, 11.708], [5.799, 8.831, 5.62], [4.579, 0.118, 11.168], [2.869, 7.014, 5.592], [2.439, 1.743, 11.756], [7.788, 0.97, 8.67], [6.238, 1.427, 8.459], [0.658, 9.84, 6.043], [8.252, 4.472, 9.983], [2.009, 0.063, 5.488], [10.436, 6.245, 9.953], [0.725, 9.852, 7.652], [8.262, 0.635, 10.186], [10.321, 0.648, 12.018], [3.978, 0.544, 7.276], [3.627, 3.347, 5.901], [10.119, 7.566, 10.84], [1.364, 0.46, 9.818], [5.976, 8.555, 7.213], [4.214, 4.76, 5.302], [7.401, 4.099, 7.412], [0.01, 6.885, 14.414], [8.71, 7.483, 11.594], [3.825, 1.912, 9.484], [8.142, 4.153, 11.583], [1.146, 5.91, 8.933], [9.193, 1.55, 11.174], [4.183, 5.267, 11.609], [1.071, 9.529, 9.181], [9.276, 4.813, 12.514], [4.566, 9.791, 5.137], [4.319, 6.324, 5.797], [10.44, 2.486, 10.564], [2.548, 6.135, 9.748], [6.843, 4.397, 21.415], [9.431, 2.644, 22.513], [4.18, 9.646, 22.506], [2.314, 4.357, 17.501], [9.433, 9.643, 22.511], [8.284, 0.897, 22.939], [5.434, 6.144, 20.93], [2.712, 6.146, 21.126], [1.597, 4.397, 21.417], [5.419, 6.34, 18.662], [4.189, 8.104, 18.768], [10.396, 2.535, 18.902], [9.43, 6.142, 22.513], [5.474, 4.399, 22.89], [9.623, 8.882, 16.894], [9.247, 4.12, 18.498], [0.224, 7.898, 22.879], [4.94, 6.203, 14.017], [2.865, 4.583, 15.683], [1.597, 7.897, 21.41], [0.112, 3.72, 14.934], [8.282, 4.397, 22.941], [1.715, 9.581, 17.413], [0.223, 4.392, 22.887], [9.353, 8.035, 19.245], [6.627, 7.918, 19.228], [2.518, 7.593, 17.816], [2.771, 1.009, 17.719], [4.368, 9.703, 13.877], [6.846, 7.891, 21.411], [1.174, 4.307, 19.319], [2.71, 2.648, 21.129], [6.703, 0.886, 19.341], [4.218, 0.853, 19.137], [3.161, 7.71, 15.911], [0.185, 2.639, 20.931], [5.514, 2.529, 18.811], [7.964, 6.142, 21.119], [5.87, 6.333, 16.757], [5.431, 2.654, 20.93], [6.847, 0.896, 21.412], [2.71, 9.647, 21.118], [0.063, 9.605, 18.718], [5.473, 0.898, 22.878], [9.991, 9.43, 15.015], [5.422, 9.734, 18.68], [8.284, 7.889, 22.939], [9.302, 0.845, 18.502], [7.959, 2.648, 21.125], [3.033, 7.9, 22.936], [10.112, 0.798, 15.256], [4.18, 2.648, 22.516], [1.276, 7.89, 19.342], [1.594, 0.896, 21.412], [1.036, 6.118, 17.393], [3.033, 0.895, 22.937], [3.771, 2.914, 17.824], [0.182, 9.648, 20.926], [5.474, 7.897, 22.882], [3.154, 9.705, 15.265], [9.425, 5.166, 14.405], [3.033, 4.4, 22.947], [4.182, 6.147, 22.515], [10.143, 6.101, 18.846], [5.433, 9.642, 20.923], [6.42, 8.359, 12.328], [1.14, 2.557, 17.288], [6.349, 4.483, 19.052], [0.189, 6.142, 20.932], [1.334, 0.889, 19.268], [0.224, 0.891, 22.885], [7.956, 9.644, 21.129], [7.73, 0.826, 18.059], [2.399, 1.114, 15.585], [8.605, 9.155, 13.696], [7.735, 4.661, 15.554], [7.072, 2.472, 17.514], [8.413, 6.277, 17.693], [0.778, 7.737, 11.964], [0.806, 2.128, 15.394], [3.518, 5.754, 18.3], [4.866, 9.211, 12.212], [3.946, 6.397, 12.565], [1.386, 8.966, 14.231], [8.065, 8.157, 17.872], [7.709, 4.342, 17.429], [6.442, 5.997, 15.024], [4.248, 10.207, 16.939], [3.432, 6.106, 15.012], [2.473, 6.484, 13.472], [7.152, 9.809, 17.529]]}, "structure_after_r2SCAN": {"cell_angstrom": [10.5, 10.5, 28.0], "elements": "Si O Si O O Si Si O Si O O O O Si O Si O O O O Si O Si O O Si Si Si O O O O Si O O Si O O O Si O O O Si O Si O O O O O O O Si Si O O O O O O O Si Si Si O Si O O Si O O Hf Hf Hf Hf Hf O O O Hf Hf O Hf Hf O O O O O O Hf O O O O O O Hf Hf O Hf O O O O O O Hf O O O Hf O Hf O Hf Hf O O O O O Hf O Hf O O O O O Hf Hf O Hf Hf O O O O O O O O Be O O O O O O Ga O Ga Be O Ga Ga Ga O Ga O O", "tags": "1111001010010000000001011110000101010010101000101011001100011111111100112221222221112211211212121111121211121212221211212212121212211221211121221111111111111111111", "positions_angstrom": [[7.034, 4.76, 8.896], [4.886, 2.706, 11.708], [0.998, 1.388, 11.079], [7.667, 6.766, 14.004], [0.617, 8.298, 5.545], [5.634, 7.336, 8.226], [5.256, 4.226, 11.266], [6.863, 6.361, 8.675], [7.737, 7.982, 12.852], [8.092, 10.269, 7.621], [0.619, 5.64, 5.681], [4.79, 7.786, 9.504], [3.835, 1.949, 5.055], [0.667, 4.243, 6.511], [4.625, 6.351, 7.4], [8.202, 0.136, 6.027], [4.425, 3.103, 7.296], [7.179, 9.641, 5.215], [0.771, 4.534, 8.109], [8.822, 2.155, 8.256], [4.677, 1.736, 8.135], [5.69, 4.222, 9.66], [8.435, 2.931, 6.889], [2.367, 8.693, 9.528], [6.629, 4.633, 12.082], [1.074, 7.523, 13.505], [3.915, 1.589, 11.064], [1.352, 7.004, 6.141], [7.817, 1.752, 5.904], [5.42, 7.312, 5.053], [9.778, 3.491, 6.189], [10.214, 8.843, 9.836], [3.579, 0.453, 5.698], [8.173, 2.567, 11.935], [2.006, 3.444, 6.078], [3.304, 7.522, 10.104], [9.753, 10.49, 5.547], [1.272, 7.04, 7.774], [3.618, 7.763, 11.705], [5.799, 8.831, 5.62], [4.474, 0.114, 11.219], [2.869, 7.014, 5.592], [2.403, 1.804, 11.741], [7.788, 0.97, 8.67], [6.238, 1.427, 8.459], [0.658, 9.84, 6.043], [8.22, 4.467, 9.993], [2.009, 0.063, 5.488], [10.421, 6.258, 9.958], [0.725, 9.852, 7.652], [8.244, 0.653, 10.196], [10.298, 0.686, 12.04], [3.978, 0.544, 7.276], [3.627, 3.347, 5.901], [10.051, 7.578, 10.826], [1.34, 0.445, 9.85], [5.976, 8.555, 7.213], [4.214, 4.76, 5.302], [7.401, 4.099, 7.412], [-0.13, 6.944, 14.446], [8.626, 7.491, 11.569], [3.82, 1.909, 9.483], [8.097, 4.166, 11.59], [1.129, 5.911, 8.93], [9.171, 1.57, 11.18], [4.115, 5.226, 11.662], [1.037, 9.527, 9.183], [9.208, 4.855, 12.54], [4.566, 9.791, 5.137], [4.319, 6.324, 5.797], [10.408, 2.495, 10.544], [2.534, 6.116, 9.748], [6.536, 4.476, 21.447], [9.123, 2.722, 22.546], [3.873, 9.725, 22.538], [2.057, 4.432, 17.509], [9.125, 9.722, 22.543], [7.976, 0.976, 22.971], [5.127, 6.223, 20.962], [2.405, 6.224, 21.158], [1.289, 4.476, 21.449], [5.146, 6.398, 18.681], [3.932, 8.17, 18.785], [10.14, 2.611, 18.921], [9.122, 6.221, 22.545], [5.167, 4.478, 22.922], [9.369, 8.949, 16.914], [8.986, 4.195, 18.523], [-0.084, 7.977, 22.912], [4.804, 6.277, 14.034], [2.699, 4.707, 15.74], [1.289, 7.976, 21.442], [-0.065, 3.78, 14.999], [7.975, 4.476, 22.973], [1.46, 9.647, 17.446], [-0.084, 4.471, 22.919], [9.08, 8.123, 19.277], [6.356, 7.977, 19.25], [2.254, 7.662, 17.847], [2.517, 1.078, 17.754], [4.225, 9.656, 13.919], [6.538, 7.97, 21.443], [0.9, 4.387, 19.346], [2.402, 2.727, 21.162], [6.429, 0.973, 19.37], [3.944, 0.923, 19.181], [2.974, 7.794, 15.97], [-0.122, 2.718, 20.963], [5.238, 2.612, 18.838], [7.657, 6.221, 21.152], [5.618, 6.306, 16.768], [5.123, 2.733, 20.962], [6.539, 0.975, 21.444], [2.402, 9.726, 21.15], [-0.209, 9.682, 18.73], [5.165, 0.977, 22.91], [9.826, 9.452, 15.03], [5.152, 9.806, 18.704], [7.976, 7.968, 22.971], [9.03, 0.935, 18.525], [7.652, 2.727, 21.157], [2.726, 7.979, 22.969], [9.924, 0.822, 15.269], [3.873, 2.727, 22.548], [0.998, 7.958, 19.37], [1.287, 0.975, 21.444], [0.771, 6.193, 17.412], [2.726, 0.974, 22.969], [3.501, 2.987, 17.866], [-0.125, 9.726, 20.958], [5.167, 7.976, 22.914], [2.986, 9.774, 15.274], [9.279, 5.23, 14.422], [2.725, 4.478, 22.979], [3.874, 6.226, 22.548], [9.889, 6.186, 18.87], [5.125, 9.721, 20.955], [6.325, 8.389, 12.311], [0.899, 2.616, 17.313], [6.076, 4.554, 19.123], [-0.118, 6.22, 20.965], [1.058, 0.966, 19.302], [-0.084, 0.97, 22.917], [7.649, 9.722, 21.161], [7.463, 0.907, 18.102], [2.2, 1.174, 15.613], [8.495, 9.17, 13.671], [7.582, 4.724, 15.58], [6.807, 2.567, 17.551], [8.153, 6.358, 17.735], [0.663, 7.781, 11.992], [0.603, 2.163, 15.402], [3.245, 5.824, 18.349], [4.746, 9.196, 12.242], [3.839, 6.386, 12.572], [1.238, 9.021, 14.262], [7.803, 8.238, 17.902], [7.46, 4.42, 17.448], [6.298, 6.035, 15.032], [4.016, 10.282, 16.983], [3.314, 6.209, 15.058], [2.348, 6.548, 13.508], [6.893, 9.888, 17.584]]}, "run_times": ["melt and quench of 2 cells with the learned potential PET-MAD, 64 runs (163 atoms): 2,956 to 6,486 s each on 4 vCPUs (AMD EPYC).", "r²SCAN relaxation, 128 runs (163 atoms): 114 to 1,093 s each on 16 vCPUs (AMD EPYC, Intel Xeon).", "HSE06 single point, 4 runs (163 atoms): 380 to 1,127 s each on 16 vCPUs (AMD EPYC, Intel Xeon)."]}